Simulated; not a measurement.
{"formula": "HoN", "space_group": "Fm-3m", "property": "relaxed structure and ground state", "method": {"name": "r²SCAN0", "program": "our DFT code", "in_general": "The crystal is relaxed with density functional theory in our DFT code, a plane-wave PAW code, using r²SCAN0, a hybrid of r²SCAN with a quarter of exact exchange, with spin. DFT starts from a learned potential's guess (PET-MAD or PET-OMat) where that lies near the starting structure, and from the starting structure too where the guess goes far. A few collinear magnetic orders are tried wherever a moment survives, and the relaxation keeps the starting symmetry unless such an order lowers it. All this is at 0 K, for perfectly ordered crystals, without zero-point energy, spin–orbit coupling, a Hubbard U or long-range dispersion forces. Here r²SCAN relaxes each crystal first and searches its magnetic orders. r²SCAN0 then relaxes it again on a coarser k-mesh, and its energy is corrected to the usual mesh by the change that r²SCAN shows between the two. In HSE06, where we tested it, that leaves an error of about 2 meV per atom in an insulator, and up to 20 in a metal. Where both functionals give a crystal no moments and a gap of over 0.15 eV, and r²SCAN shows that the coarser mesh displaces its structure, that is corrected in the same way.", "caveats": ["Holding 4f in the core can leave false steps in formation energy against La and Lu, which keep it in the valence. We haven't measured them in r²SCAN0. A frozen 4f shell overstates the lanthanides' contraction. In our r²SCAN tests against measured cells, insulators' volumes were typically 2% too large with Pr or Nd and 1 to 2% too small with Dy to Tm, against 0.5% too large with Y, La or Lu.", "Our PAW files hold the 4f electrons of Ho in the core, as those of a trivalent ion, so its 4f moments and levels are left out unless a method treats that shell by name."]}, "notes": ["Ho is calculated as trivalent, with its 4f electrons held in the core, so their moment and levels are left out. Its PAW file is pslibrary's, regenerated by Quantum ESPRESSO 7.5's atomic code with an added f projector that was set by agreement with VASP.", "Holding 4f in the core can leave false steps in formation energy against La and Lu, which keep it in the valence. We haven't measured them in r²SCAN0. A frozen 4f shell overstates the lanthanides' contraction. In our r²SCAN tests against measured cells, insulators' volumes were typically 2% too large with Pr or Nd and 1 to 2% too small with Dy to Tm, against 0.5% too large with Y, La or Lu."], "values": {"volume_Å3_per_atom": 14.17, "density_g_per_cm3": 10.49, "formation_energy_eV_per_atom": -2.05, "band_gap_eV": 1.8, "least_direct_gap_eV": 2.27, "magnetic_order_without_4f_moments": "none"}, "structure": {"cell": {"a": 4.839}, "sites": [["Ho", "4a", 0, 0, 0], ["N", "4b", 0.5, 0.5, 0.5]], "relaxed_in": "r²SCAN0", "starting_structure": "a measured one from the Crystallography Open Database", "before_relaxation": {"space_group": "Fm-3m", "cell": {"a": 4.87}, "sites": [["Ho", "4a", 0, 0, 0], ["N", "4b", 0.5, 0.5, 0.5]]}}, "measured": ["Measured at an unlisted temperature: a = 4.870 Å (Child et al., Physical Review 131, 922, 1963; COD 1537714). The relaxed volume is 1.9% smaller."], "notes_on_the_results": {"notes": ["Relaxed HoN: space group Fm-3m, 2 atoms in the primitive cell, 14.17 Å³ per atom, 10.49 g/cm³", "Neighbours: Ho has 6 N at 2.42 Å and 12 Ho at 3.42 Å [HoN₆ octahedron]. N has 6 Ho at 2.42 Å.", "Formation energy: −2.050 eV per atom, from hcp Ho (space group P6_3/mmc, with weak ferromagnetic 5d moments in r²SCAN0) and N₂ molecules.", "Magnetism: no moments. Ho's 4f moment is left out, since its 4f electrons are held in the core.", "r²SCAN had relaxed the crystal to 14.26 Å³ per atom.", "Band gap (r²SCAN0): 1.80 eV, indirect, from Γ to X. The least direct gap is 2.27 eV, at X. On this structure r²SCAN's gap is 0.39 eV, and its least direct gap is 0.79 eV."]}, "run_times": {"this_calculation": ["Our DFT code, r²SCAN single point, 5 runs (2 atoms): from 1 s (11×11×11 k-mesh) to 2 s (3,456 k-points) on 4 vCPUs, summing to 7 s.", "Our DFT code, r²SCAN relaxation (2 atoms, 9×9×9 k-mesh, 5 steps): 3 s on 4 vCPUs (Intel Xeon).", "Our DFT code, r²SCAN0 relaxation (2 atoms, 7×7×7 k-mesh, 4 steps): 20 s on 16 vCPUs (Intel Xeon).", "Our DFT code, r²SCAN single point with band energies, 2 runs (2 atoms, 9×9×9 k-mesh): 1 s (bands at 145 k-points) and 1 s (bands at 5 k-points) on 4 vCPUs (AMD EPYC).", "Our DFT code, r²SCAN0 single point (2 atoms, 8×8×8 k-mesh): 5 s on 16 vCPUs (AMD EPYC).", "Together these used 7.5 vCPU-minutes."]}}